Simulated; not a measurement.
{"formula": "Ba4Pt", "space_group": "Pm-3m", "property": "electric field gradients and quadrupole couplings", "method": {"name": "r²SCAN", "program": "dft", "known_error": "In our tests on 74 crystals, 83 quadrupole couplings of various elements lay typically 10% from the measured ones, and within 25% four times in five, though small ones can be far off."}, "notes": ["The gradients are for atoms at rest. Vzz is the tensor's principal value of largest size. A coupling is the size of eQVzz/h, for the isotope's tabulated quadrupole moment Q (Stone, IAEA, INDC(NDS)-0833, 2021). A site's number counts its element's sites in the structure's order.", "Spin–orbit coupling is left out, which can move the gradients at and beside Pt. In our tests it moved some heavy elements' by next to nothing, and Bi's in Bi₂Se₃ by over half."], "structure": {"cell": {"a": 6.376}, "sites": [["Ba", "1a", 0, 0, 0], ["Ba", "3c", 0, 0.5, 0.5], ["Pt", "1b", 0.5, 0.5, 0.5]], "relaxed_in": "r²SCAN", "starting_structure": "a calculated one from the Alexandria database"}, "values": {"sites": {"Ba1": {"Vzz_1e21_V_per_m2": 0.0}, "Ba2": {"Vzz_1e21_V_per_m2": -10.3, "asymmetry": 0.0, "Vzz_axis": "along ⟨100⟩ (towards a neighbouring Pt)", "isotope": "137Ba", "quadrupole_coupling_size_MHz": 58.5, "highest_NQR_line_MHz": 29.3}, "Pt": {"Vzz_1e21_V_per_m2": 0.0}}}, "ground_state": {"method": "r²SCAN", "program": "dft", "energy_above_hull_meV_per_atom": 44, "magnetic_order": "none"}, "notes_on_the_results": {"notes": ["The remaining notes are on the crystal's structure and ground state.", "Another structure of this formula, one from OQMD in space group P2/m, lies 44 meV per atom below the crystal."]}, "run_times": {"this_property": ["r²SCAN single point with electric field gradients, 2 runs (5 atoms): 8 s (686 k-points) and 11 s (1,458 k-points) on 4 vCPUs (AMD EPYC)."]}}